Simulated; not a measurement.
{"formula": "C15H7F3N2OS", "space_group": "P-1", "property": "spin–orbit splittings at the band edges", "method": {"name": "r²SCAN with spin–orbit coupling", "program": "dft", "known_error": "In our tests on 11 semiconductors with no atom heavier than tellurium, r²SCAN's split-off energies were typically 5% under the measured ones (in Carrier and Wei, arXiv:cond-mat/0403409), while its gaps are usually too narrow, and its spin splittings have had only one test against measurement (Sakano et al., arXiv:1205.3005)."}, "notes": ["The bands, and so the gap, were made self-consistent with spin–orbit coupling, with no atom moved.", "The crystal has an inversion, which with time reversal keeps every level twofold, so no band's spins are split.", "Coordinates of k are in the reciprocal axes of the conventional cell.", "The remaining notes are on the crystal's structure and ground state.", "In a crystal of molecules, the gap in r²SCAN+rVV10 was typically 35 to 45% narrower than by G₀W₀ in our tests."], "values": {"r²SCAN_gap_without_the_coupling_eV": 2.91, "r²SCAN_gap_with_the_coupling_eV": 2.91, "valence_top_at": "zone-boundary point k = (0, 0, 0.5)", "conduction_bottom_at": "zone-boundary point k = (0, 0.5, −0.5)", "valence_spin_splitting_meV": 0, "valence_spin_splitting_coefficient_α_eV_Å": 0, "conduction_spin_splitting_meV": 0, "conduction_spin_splitting_coefficient_α_eV_Å": 0}, "structure": {"cell": {"a": 7.831, "b": 7.989, "c": 11.18, "alpha": 101.94, "beta": 102.31, "gamma": 95.99}, "sites": [["C", "2i", 0.0167, 0.2655, 0.4644], ["C", "2i", 0.0388, 0.8998, 0.7508], ["C", "2i", 0.0811, 0.8698, 0.6339], ["C", "2i", 0.0982, 0.2072, 0.2294], ["C", "2i", 0.1139, 0.699, 0.1], ["C", "2i", 0.1351, 0.5941, 0.185], ["C", "2i", 0.1542, 0.3736, 0.4454], ["C", "2i", 0.1913, 0.3437, 0.3279], ["C", "2i", 0.2542, 0.7583, 0.0539], ["C", "2i", 0.2998, 0.546, 0.2257], ["C", "2i", 0.3917, 0.4534, 0.7841], ["C", "2i", 0.4373, 0.9035, 0.6445], ["C", "2i", 0.4186, 0.71, 0.0938], ["C", "2i", 0.437, 0.2339, 0.9537], ["C", "2i", 0.4434, 0.6025, 0.1799], ["H", "2i", -0.0134, 0.2866, 0.5561], ["H", "2i", -0.0155, 0.734, 0.0688], ["H", "2i", 0.0236, 0.5483, 0.2191], ["H", "2i", 0.1135, 1.0073, 0.8257], ["H", "2i", 0.136, 0.1848, 0.1404], ["H", "2i", 0.2318, 0.4789, 0.5208], ["H", "2i", 0.2383, 0.8401, -0.0124], ["O", "2i", 0.3331, 0.449, 0.3112], ["N", "2i", 0.2572, 0.5011, 0.7578], ["N", "2i", 0.3191, 0.1904, 0.9932], ["S", "2i", 0.2501, 0.0149, 0.6086], ["F", "2i", 0.4249, 0.753, 0.5605], ["F", "2i", 0.4181, 0.9927, 0.3584], ["F", "2i", 0.4637, 0.868, 0.7585]], "relaxed_in": "r²SCAN+rVV10", "starting_structure": "a measured one from the Crystallography Open Database"}, "ground_state": {"method": "r²SCAN+rVV10", "program": "dft", "energy_above_hull_meV_per_atom": 370, "magnetic_order": "none"}, "notes_on_the_results": {"notes": ["Without the coupling, neither edge is a threefold level that lies clear of the other bands, so no split-off energy is given.", "The remaining notes are on the crystal's structure and ground state.", "Its volume ends 8% smaller than in the measured structure from which it began. The calculation leaves out thermal and zero-point expansion."]}, "run_times": {"this_property": ["r²SCAN single point, 2 runs (58 atoms): 11 s (18 k-points) and 28 s (72 k-points) on 16 vCPUs (Intel Xeon).", "r²SCAN single point with band energies, 3 runs (58 atoms, 18 k-points): from 17 s (bands at 15 k-points) to 32 s (bands at 54 k-points) on 16 vCPUs, summing to 71 s.", "r²SCAN+SOC single point with band energies (58 atoms, 18 k-points, with a search for the band edges over many further k-points): 19 s on 16 vCPUs (AMD EPYC).", "Together these used 34 vCPU-minutes."]}}